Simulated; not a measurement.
{"formula": "Ca2LaPt", "space_group": "Pnma", "property": "magnetic ground state among collinear orders", "method": {"name": "r²SCAN", "program": "dft", "known_error": "On metals with no moment on V to Ni or in an f shell in our tests, it told rightly whether a magnet has a net moment or is an antiferromagnet in 4 of 7, gave moments to 7 of 18 that have no magnetic order, and made weak magnets' moments several times too large. Its competing phases and elements may have used any of our builds. Put on one zero, their energies agreed within 0.13 meV per atom in nine of ten, but about one magnetic run in fifty ended in another state."}, "notes": ["The moments are spins alone, and a site's is that within a sphere whose radius is about 0.4 of its atom's shortest bond.", "The values with spin–orbit coupling rest on a further run, with no atom moved and the spins started along c. All the others leave it out.", "The polarisation is averaged over about 0.1 eV."], "caution": "Some of these results are doubtful; see the notes after them.", "values": {"magnetic_order": "ferromagnetic", "kind_of_order_is_decided_in_this_method": false, "net_moment_μB_per_formula_unit": 0.5, "magnetisation_T": 0.046, "site_moments_μB": {"La": 0.08}, "spin_polarisation_at_fermi_level_percent": 10, "with_spin_orbit": {"net_spin_moment_μB_per_formula_unit": 0.39}, "without_it_on_the_same_k_points": {"net_spin_moment_μB_per_formula_unit": 0.44}, "list_of_orders": [{"order": "parallel spins", "energy_meV_per_magnetic_atom": -5.1}, {"order": "no moments", "energy_meV_per_magnetic_atom": 0}]}, "structure": {"cell": {"a": 7.649, "b": 9.935, "c": 6.641}, "sites": [["Ca", "8d", 0.1711, 0.0684, 0.167], ["La", "4c", 0.047, 0.25, 0.6443], ["Pt", "4c", 0.3786, 0.25, 0.4596]], "relaxed_in": "r²SCAN", "starting_structure": "a calculated one from the Alexandria database"}, "ground_state": {"method": "r²SCAN", "program": "dft", "energy_above_hull_meV_per_atom": 44}, "notes_on_the_results": {"notes": ["By their coarse meshes of k-points, the list's energies can be several meV off.", "The magnetic order is undecided, since a rougher run with opposed spins, which are slight within the atomic spheres, ended near or below parallel spins and wasn't followed up. The values are for the lowest of the other states. DFT often gives a metal weak moments that the real one lacks, so this one's may not be real.", "No state is clearly lower than this one, of those found from seven collinear starts. The list's distances and energies, per La, are from rougher runs with fewer k-points, on the structure relaxed from parallel spins. With the full k-points, and relaxed only where that promised a gain, the best other state lies 7.1 meV per La higher. Most of the moment lies outside the spheres of the atoms that count as magnetic, so these energies aren't couplings between those atoms' spins. One rougher run, whose opposed spins are slight within the atomic spheres, ended 1.6 meV per La above parallel spins, and isn't counted among the other states. So parallel spins may lead by less or not at all."]}}